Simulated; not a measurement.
{"formula": "Tl2Ba2O5", "space_group": "Pnma", "property": "Bader charges", "method": {"name": "r²SCAN, with Bader's analysis of the density", "program": "our DFT code", "known_error": "In our tests on over 100 crystals, our DFT code's and VASP's mean charges of an element differed by 0.01 e in the median, and by about 0.3 e at most, in perchlorates, where our DFT code's match a calculation with all the electrons."}, "notes": ["Sites are numbered by element in the order of the structure's list, and are given only where an element's atoms differ by 0.05 e or more.", "A Bader charge is not an oxidation state: in a salt it's usually smaller, and in an alloy it also counts how the atoms share the space.", "Our own script averages the atoms' charges, and gives any maximum of the density on a bond between two like atoms of a non-metal or metalloid to those atoms.", "The values leave out spin–orbit coupling."], "structure": {"cell": {"a": 6.072, "b": 17.265, "c": 6.307}, "sites": [["Tl", "4a", 0, 0, 0], ["Tl", "4c", 0.0249, 0.25, 0.0521], ["Ba", "8d", 0.0056, 0.1108, 0.5161], ["O", "4c", 0.3878, 0.25, 0.1198], ["O", "8d", 0.038, 0.6382, 0.0675], ["O", "8d", 0.2576, 0.5129, 0.729]], "relaxed_in": "r²SCAN", "starting_structure": "a measured one from the Crystallography Open Database"}, "values": {"mean_charges_e": {"Tl": 1.45, "Ba": 1.59, "O": -1.22}, "charges_of_unlike_sites_e": {"Tl1": 1.55, "Tl2": 1.36}, "mean_basin_volumes_Å3": {"Tl": 18.7, "Ba": 24.7, "O": 15.7}}, "ground_state": {"method": "r²SCAN", "program": "our DFT code", "energy_above_hull_meV_per_atom": 0, "magnetic_order": "none"}, "notes_on_the_results": {"notes": ["The remaining notes are on the crystal's structure and ground state.", "At its size, the gap in r²SCAN is typically 20 to 40% too narrow, by our tests, and can be under half the real one."]}, "run_times": {"this_property": ["Our DFT code, r²SCAN single point with Bader charges (36 atoms, 60 k-points): 26 s on 16 vCPUs (AMD EPYC)."]}}